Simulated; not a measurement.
{"formula": "FePd6Ag3", "space_group": "P2_1/m", "property": "plasma frequency and Fermi velocity", "method": {"name": "r²SCAN", "program": "The DFT code and BoltzTraP2 26.3.1", "known_error": "In our tests on 28 metals, its plasma frequencies missed the measured ones by 13% in the median and were mostly too high, most of all in the magnets Fe and FeSn, at 1.7 and 2.6 times the measured."}, "notes": ["These are the figures of the magnetic order that is given, and can change much with that order.", "The remaining notes are on the crystal's structure and ground state.", "r²SCAN puts the magnetic metals Cr, Fe and Co too low in energy beside many of their compounds, so one that has been made can seem unstable, most of all where that element is among its competing phases.", "r²SCAN can give a metal moments that are too large, or that the real one lacks, and can choose the wrong order."], "caution": "Some of these results are doubtful; see the notes after them.", "values": {"plasma_frequency_eV": null, "rms_fermi_velocity_1e5_m_per_s": null, "resistivity_times_mean_free_path_1e-16_ohm_m2": null, "spin_polarisation_of_current_percent": null}, "structure": {"cell": {"a": 8.704, "b": 3.988, "c": 8.88, "beta": 91.76}, "sites": [["Fe", "2e", 0.0579, 0.25, 0.3838], ["Pd", "2e", 0.1286, 0.25, 0.6798], ["Pd", "2e", 0.3421, 0.25, 0.2998], ["Pd", "2e", 0.5513, 0.25, 0.8999], ["Pd", "2e", 0.7748, 0.25, 0.5076], ["Pd", "2e", 0.85, 0.25, 0.803], ["Pd", "2e", 0.9536, 0.25, 0.1066], ["Ag", "2e", 0.2481, 0.25, 0.9933], ["Ag", "2e", 0.4477, 0.25, 0.5971], ["Ag", "2e", 0.6537, 0.25, 0.2076]], "relaxed_in": "r²SCAN", "starting_structure": "a calculated one from the Alexandria database"}, "ground_state": {"method": "r²SCAN", "program": "dft", "energy_above_hull_meV_per_atom": 18, "magnetic_order": "ferromagnetic", "kind_of_order_is_decided_in_this_method": false}, "notes_on_the_results": {"notes": ["The sums over the Fermi surface are at 300 K, without spin–orbit coupling. The plasma frequency is Drude's, unscreened. All electrons are taken to have one mean free path λ, which isn't calculated. Correlations that make electrons heavier are left out. The figures below failed a check, so they are only a guide, and aren't given as values.", "The plasma frequency is 4.70 eV at 12° from c, 4.59 along b and 4.45 at 12° from the normal to the bc plane, with a root mean square of 4.58. The root-mean-square velocity is 4.91 × 10⁵ m/s.", "The resistivity times λ is 13.9 × 10⁻¹⁶ Ω m² at 20° from c, 14.4 along b and 16.0 at 20° from the normal to the bc plane, with a harmonic mean of 14.7.", "The mean plasma frequency is 4.06 eV for the majority spin and 2.12 eV for the minority spin, which add in squares. In these sums the two spins have 0.15 and 0.36 states per eV and atom, with root-mean-square velocities of 8.05 and 2.70 × 10⁵ m/s. With one relaxation time, the current's spin polarisation is 57%, in favour of the majority spin.", "These figures fail our check of the slopes at some points, where the interpolated ones are about 6% too shallow.", "The remaining notes are on the crystal's structure and ground state.", "The magnetic order is undecided, since the lowest states are too close to rank with confidence."]}, "run_times": {"this_property": ["r²SCAN single point with band energies, 88 runs (20 atoms, 288 k-points, spin-polarised): from 76 s (bands at 80 k-points) to 7.8 min (bands at 198 k-points) on 16 vCPUs, summing to 3.7 h.", "BoltzTraP2, band interpolation and Boltzmann transport, 4 runs (20 atoms, 20 bands): from 8 s (80 irreducible k-points) to 19 s (1,388 irreducible k-points) on 4 vCPUs (AMD EPYC), summing to 51 s.", "BoltzTraP2, band interpolation and Boltzmann transport, 2 runs (20 atoms, 20 bands): 51 s (3,729 irreducible k-points) and 5.5 min (10,485 irreducible k-points) on 32 vCPUs.", "Together these used 62 vCPU-hours."]}}